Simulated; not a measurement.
{"material": "amorphous Ge₀.₆B₀.₄O₁.₈ on GaN", "family": "amorphous insulators on GaN and silicon carbide", "design": {"channel": "GaN", "host": "Ge", "guest": "B", "share": 0.4, "nitrogen": 0}, "what": "one cell of amorphous Ge₀.₆B₀.₄O₁.₈", "formula": "B18Ge27O81", "method": "Quenched from the melt with the learned potential PET-MAD, which also gave the vibrations, and relaxed with its cell in r²SCAN (our DFT code). The gap with vibrations is from one snapshot, so its difference from the gap at rest is noisy. A gap is at Γ. It passes over one filled level for every 20 anions, and up to as many empty ones that are spread over fewer than ten atoms. The optical permittivity is from r²SCAN in VASP.", "check_against_measurements": {"summary": "Barriers for holes were compared with 18 photoemission values from three groups, mostly of simple oxides on GaN. A change of insulator within one group's values was 0.63 eV off, against 1.03 eV for predicting no change, but among the metal oxides alone it was hardly better than predicting no change. Barriers for electrons failed the same check (1.6 eV off, no better than no change), and oxynitrides, the interface's own dipole and the other properties are unchecked.", "properties": {"barrier for holes": {"bar": "missed, with an error in a change of 0.63 eV, where 0.5 was allowed and predicting no change gives 1.03", "least_change_taken_as_resolved": "0.65 eV"}}, "failed": {"barrier for electrons": "an error in a change of 1.63 eV, against a bar of 0.50 and 1.60 for predicting no change"}}, "known_limit": "Against 12 measured cases on GaN and SiC, ten of this method's conduction edges were within about 0.8 eV, as often high as low. MgO's was about 3 eV too low, and that of an oxide of Al and Ti 1.5 eV too high. So a change in the barrier for electrons between insulators was no better than predicting none.", "caveats": ["By our own rule, a cell is partly crystallised if its cations' strongest Bragg peak is over half a perfect crystal's. Glassy ones have 0.15 to 0.4 of it, and some lie between.", "The hybrid's gaps of these glasses can miss those of real films by about 2 eV either way. Silica's is 9.9 eV against a measured 8.9 (Afanas'ev and Stesmans, 2000), and MgO's barriers on GaN are 2.3 eV for holes and 0.1 for electrons, against a measured 1.2 and 2.8 (Supardan and colleagues, 2019)."], "quench_ps": 14.7, "partly_crystallised": false, "density_g_cm3": 2.777, "optical_permittivity_zz": 2.268, "gap_ev": {"r2scan": 4.572, "hse06": 5.806, "dielectric_dependent_pbe0": 8.656, "dielectric_dependent_pbe0_with_vibrations": 8.199}, "cations": {"B": {"anions_around": 3.0, "median_bond_angstrom": 1.371}, "Ge": {"anions_around": 4.0, "median_bond_angstrom": 1.75}}, "largest_force_left_ev_angstrom": 0.071, "structure_from_learned_potential": {"lattice_angstrom": [[12.681, 0.0, 0.0], [0.0, 12.681, 0.0], [0.0, 0.0, 12.681]], "sites_fractional": [["Ge", 0.8317, 0.0387, 0.9084], ["O", 0.5707, 0.0207, 0.4239], ["O", 0.7549, 0.7981, 0.6616], ["O", 0.0413, 0.3626, 0.0776], ["O", 0.7566, 0.0777, 0.0185], ["Ge", 0.0935, 0.958, 0.6582], ["O", 0.4142, 0.016, 0.7246], ["Ge", 0.1841, 0.5674, 0.3086], ["O", 0.2104, 0.603, 0.4391], ["B", 0.0951, 0.7244, 0.0407], ["Ge", 0.6454, 0.609, 0.2285], ["O", 0.49, 0.0047, 0.2278], ["O", 0.2964, 0.258, 0.4113], ["B", 0.0987, 0.5878, 0.7237], ["O", 0.1107, 0.959, 0.12], ["B", 0.9626, 0.8287, 0.2982], ["Ge", 0.7827, 0.0168, 0.1409], ["O", 0.4432, 0.7824, 0.8849], ["B", 0.6849, 0.8206, 0.1857], ["B", 0.4362, 0.9345, 0.1688], ["B", 0.5189, 0.1926, 0.839], ["B", 0.0588, 0.1697, 0.4135], ["O", 0.3986, 0.2323, 0.1385], ["O", 0.9159, 0.0431, 0.1666], ["Ge", 0.9738, 0.6354, 0.187], ["O", 0.5644, 0.277, 0.7912], ["O", 0.1792, 0.7493, 0.1036], ["B", 0.577, 0.5494, 0.7537], ["Ge", 0.1416, 0.2673, 0.067], ["O", 0.5834, 0.9365, 0.7163], ["B", 0.2673, 0.6953, 0.1373], ["O", 0.5219, 0.5683, 0.2806], ["O", 0.7875, 0.0031, 0.6281], ["O", 0.9866, 0.2856, 0.7114], ["O", 0.035, 0.6576, 0.7749], ["O", 0.2428, 0.3034, 0.9746], ["O", 0.4364, 0.207, 0.9084], ["Ge", 0.0941, 0.7711, 0.8264], ["B", 0.466, 0.0281, 0.4557], ["O", 0.015, 0.9307, 0.5481], ["O", 0.0647, 0.8458, 0.3357], ["O", 0.49, 0.3477, 0.2573], ["O", 0.554, 0.092, 0.8197], ["Ge", 0.7309, 0.6646, 0.673], ["Ge", 0.3584, 0.7408, 0.7845], ["O", 0.4088, 0.1169, 0.4393], ["O", 0.7482, 0.8832, 0.1242], ["O", 0.188, 0.5526, 0.7753], ["O", 0.6902, 0.1605, 0.6497], ["O", 0.0538, 0.0799, 0.7081], ["O", 0.0668, 0.7871, 0.9588], ["O", 0.4842, 0.8864, 0.0837], ["B", 0.5186, 0.0144, 0.7538], ["Ge", 0.013, 0.0406, 0.0681], ["O", 0.7757, 0.3445, 0.7657], ["O", 0.6342, 0.52, 0.8414], ["O", 0.0356, 0.6371, 0.0642], ["O", 0.9332, 0.7625, 0.2204], ["O", 0.5719, 0.5786, 0.5133], ["O", 0.148, 0.3939, 0.4954], ["O", 0.0783, 0.2511, 0.3462], ["O", 0.8916, 0.8948, 0.3505], ["Ge", 0.6676, 0.2877, 0.6989], ["Ge", 0.6953, 0.5666, 0.451], ["Ge", 0.532, 0.458, 0.5717], ["O", 0.3579, 0.705, 0.0795], ["Ge", 0.2452, 0.971, 0.0968], ["O", 0.6347, 0.3643, 0.59], ["O", 0.0442, 0.8756, 0.7552], ["B", 0.4496, 0.3309, 0.1614], ["O", 0.2884, 0.9094, 0.9806], ["O", 0.7711, 0.9356, 0.8417], ["O", 0.2692, 0.6335, 0.2243], ["O", 0.4576, 0.4145, 0.4615], ["O", 0.2173, 0.4346, 0.2894], ["O", 0.8584, 0.5669, 0.1719], ["O", 0.6679, 0.4987, 0.1443], ["O", 0.0658, 0.1598, 0.0244], ["O", 0.0764, 0.1828, 0.5196], ["Ge", 0.3907, 0.8183, 0.0064], ["Ge", 0.7889, 0.4933, 0.0791], ["Ge", 0.9952, 0.1758, 0.629], ["Ge", 0.1863, 0.3322, 0.3766], ["O", 0.9521, 0.9899, 0.955], ["O", 0.3657, 0.6043, 0.776], ["O", 0.3863, 0.7981, 0.6634], ["B", 0.2924, 0.1722, 0.1815], ["Ge", 0.3603, 0.9293, 0.6305], ["O", 0.3308, 0.9142, 0.1907], ["B", 0.2845, 0.5537, 0.7259], ["O", 0.9549, 0.3347, 0.9152], ["O", 0.2774, 0.1042, 0.0917], ["B", 0.7361, 0.5563, 0.8589], ["O", 0.2251, 0.9535, 0.6193], ["O", 0.787, 0.5432, 0.9523], ["O", 0.3151, 0.1252, 0.2781], ["B", 0.9487, 0.3562, 0.0207], ["Ge", 0.3756, 0.2826, 0.0028], ["O", 0.23, 0.7773, 0.8135], ["B", 0.781, 0.1098, 0.621], ["O", 0.5082, 0.4793, 0.7065], ["O", 0.5974, 0.6453, 0.7071], ["Ge", 0.8892, 0.2791, 0.8095], ["O", 0.6628, 0.7204, 0.1498], ["O", 0.8482, 0.1474, 0.8249], ["O", 0.2971, 0.5157, 0.6254], ["O", 0.2113, 0.252, 0.1847], ["Ge", 0.1842, 0.5157, 0.5428], ["O", 0.8532, 0.372, 0.0697], ["O", 0.7781, 0.6008, 0.5572], ["O", 0.4484, 0.3871, 0.0678], ["Ge", 0.0061, 0.9486, 0.4141], ["O", 0.4261, 0.9452, 0.5117], ["O", 0.7934, 0.6076, 0.7824], ["Ge", 0.7206, 0.9196, 0.7145], ["B", 0.3395, 0.1668, 0.3735], ["O", 0.6412, 0.8548, 0.279], ["O", 0.08, 0.5637, 0.6206], ["O", 0.6678, 0.4419, 0.3858], ["Ge", 0.6078, 0.9879, 0.2967], ["O", 0.0303, 0.0757, 0.3697], ["O", 0.0488, 0.5824, 0.2884], ["O", 0.7076, 0.0685, 0.2448], ["O", 0.8659, 0.1634, 0.5803], ["O", 0.7238, 0.6425, 0.3406], ["Ge", 0.532, 0.4456, 0.346]]}, "structure_after_r2scan": {"lattice_angstrom": [[12.574, 0.29, 0.309], [0.29, 12.813, -0.177], [0.309, -0.177, 12.827]], "sites_fractional": [["Ge", 0.8286, 0.0018, 0.9013], ["O", 0.5346, 0.0832, 0.3881], ["O", 0.7558, 0.7719, 0.6578], ["O", 0.0246, 0.3332, 0.0765], ["O", 0.744, 0.0451, 0.0076], ["Ge", 0.1009, 0.9906, 0.6401], ["O", 0.4157, 0.0126, 0.7266], ["Ge", 0.2176, 0.5449, 0.2005], ["O", 0.3144, 0.5696, 0.2898], ["B", 0.0867, 0.7041, 0.9487], ["Ge", 0.6718, 0.6128, 0.2908], ["O", 0.4678, 0.9643, 0.2298], ["O", 0.2579, 0.2796, 0.3915], ["B", 0.196, 0.6461, 0.5964], ["O", 0.0983, 0.9217, 0.1028], ["B", 0.9699, 0.8756, 0.2984], ["Ge", 0.7705, 0.01, 0.1349], ["O", 0.4501, 0.8006, 0.8539], ["B", 0.7031, 0.8274, 0.2294], ["B", 0.4253, 0.8956, 0.1641], ["B", 0.4969, 0.1411, 0.8879], ["B", 0.0112, 0.2341, 0.4285], ["O", 0.3929, 0.2256, 0.1925], ["O", 0.9037, 0.0412, 0.1542], ["Ge", 0.0133, 0.6898, 0.1654], ["O", 0.5172, 0.2296, 0.8349], ["O", 0.19, 0.6665, 0.951], ["B", 0.609, 0.5616, 0.8394], ["Ge", 0.1247, 0.2349, 0.0788], ["O", 0.583, 0.918, 0.7145], ["B", 0.2684, 0.6329, 0.0141], ["O", 0.5389, 0.5762, 0.2975], ["O", 0.7814, 0.9871, 0.632], ["O", 0.9355, 0.2874, 0.7453], ["O", 0.12, 0.7216, 0.6268], ["O", 0.2438, 0.2713, 0.0162], ["O", 0.435, 0.1465, 0.9784], ["Ge", 0.1152, 0.7828, 0.7515], ["B", 0.4446, 0.0684, 0.45], ["O", 0.0242, 0.9746, 0.5323], ["O", 0.0673, 0.9212, 0.3134], ["O", 0.4976, 0.3538, 0.2773], ["O", 0.5398, 0.0449, 0.853], ["Ge", 0.7435, 0.6499, 0.7123], ["Ge", 0.3718, 0.7595, 0.7524], ["O", 0.365, 0.1449, 0.4578], ["O", 0.7539, 0.8761, 0.1481], ["O", 0.224, 0.5705, 0.6658], ["O", 0.6674, 0.1357, 0.6803], ["O", 0.0647, 0.1152, 0.6908], ["O", 0.0458, 0.7269, 0.8539], ["O", 0.4795, 0.8561, 0.0743], ["B", 0.515, 0.9915, 0.7645], ["Ge", 0.0064, 0.015, 0.0574], ["O", 0.7232, 0.3008, 0.827], ["O", 0.675, 0.5568, 0.921], ["O", 0.0209, 0.7229, 0.0348], ["O", 0.9483, 0.7914, 0.2389], ["O", 0.5474, 0.5518, 0.5955], ["O", 0.1703, 0.47, 0.4302], ["O", 0.0304, 0.3143, 0.3623], ["O", 0.8893, 0.9317, 0.3592], ["Ge", 0.625, 0.2522, 0.748], ["Ge", 0.6656, 0.5394, 0.5158], ["Ge", 0.5106, 0.4601, 0.6887], ["O", 0.3602, 0.6849, 0.0191], ["Ge", 0.2341, 0.9409, 0.1046], ["O", 0.5799, 0.3404, 0.6571], ["O", 0.0537, 0.9047, 0.7321], ["B", 0.4493, 0.3181, 0.1928], ["O", 0.2867, 0.9044, 0.9798], ["O", 0.7742, 0.8995, 0.8348], ["O", 0.2586, 0.5435, 0.0696], ["O", 0.4055, 0.4747, 0.4505], ["O", 0.1753, 0.4177, 0.2209], ["O", 0.9424, 0.5771, 0.1786], ["O", 0.7364, 0.5148, 0.2094], ["O", 0.0775, 0.1225, 0.02], ["O", 0.018, 0.256, 0.5325], ["Ge", 0.3931, 0.8102, 0.9807], ["Ge", 0.8349, 0.5331, 0.1121], ["Ge", 0.9652, 0.1971, 0.6423], ["Ge", 0.1567, 0.3619, 0.3447], ["O", 0.9514, 0.9603, 0.9476], ["O", 0.3827, 0.6237, 0.7438], ["O", 0.3996, 0.8123, 0.631], ["B", 0.2234, 0.1286, 0.2245], ["Ge", 0.3696, 0.9464, 0.6171], ["O", 0.319, 0.8708, 0.1844], ["B", 0.3238, 0.5485, 0.6979], ["O", 0.9058, 0.2533, 0.9625], ["O", 0.255, 0.0717, 0.1352], ["B", 0.7735, 0.5997, 0.915], ["O", 0.2352, 0.9768, 0.6024], ["O", 0.8259, 0.6136, 0.0042], ["O", 0.2558, 0.1038, 0.3204], ["B", 0.9284, 0.3334, 0.0304], ["Ge", 0.3734, 0.2473, 0.0558], ["O", 0.2433, 0.8073, 0.7882], ["B", 0.7649, 0.0934, 0.6417], ["O", 0.5445, 0.4822, 0.8191], ["O", 0.6153, 0.6437, 0.7719], ["Ge", 0.8488, 0.2423, 0.8432], ["O", 0.7053, 0.7211, 0.2205], ["O", 0.8416, 0.1069, 0.8178], ["O", 0.3719, 0.4512, 0.6857], ["O", 0.1537, 0.2124, 0.2108], ["Ge", 0.2861, 0.5404, 0.4212], ["O", 0.8526, 0.4099, 0.0511], ["O", 0.7625, 0.5522, 0.6114], ["O", 0.4477, 0.3587, 0.0926], ["Ge", 0.994, 0.0063, 0.408], ["O", 0.4425, 0.9793, 0.5055], ["O", 0.8219, 0.6262, 0.8204], ["Ge", 0.721, 0.8961, 0.7113], ["B", 0.2932, 0.1778, 0.3882], ["O", 0.6479, 0.8796, 0.3115], ["O", 0.2474, 0.6501, 0.5003], ["O", 0.6327, 0.4326, 0.4324], ["Ge", 0.5839, 0.0006, 0.2874], ["O", 0.9889, 0.139, 0.3843], ["O", 0.1335, 0.6574, 0.2202], ["O", 0.6741, 0.0763, 0.2172], ["O", 0.8427, 0.1549, 0.6018], ["O", 0.7052, 0.63, 0.4223], ["Ge", 0.5163, 0.4587, 0.3617]]}, "run_times": ["r²SCAN and HSE06 on the channel's crystal in our DFT code (4 atoms): 11 s on 16 vCPUs (Intel Xeon).", "melt, quench and vibrations of the glass with PET-MAD, 6 runs (126 atoms): 2,141 to 2,274 s each on 4 vCPUs (AMD EPYC).", "r²SCAN relaxation of the glass in our DFT code, 6 runs (126 atoms): 242 to 1,157 s each on 16 vCPUs (AMD EPYC, Intel Xeon).", "levels of the glass in our DFT code, once with HSE06 and twice with dielectric-dependent PBE0, 6 runs (126 atoms): 483 to 1,275 s each on 16 vCPUs (AMD EPYC, Intel Xeon).", "melt and quench of the insulator on the channel with PET-MAD, 10 runs (303 atoms): 736 to 1,977 s each on 16 vCPUs (AMD EPYC, Intel Xeon).", "r²SCAN relaxation of the stack in our DFT code, 10 runs (393 atoms): 445 to 1,421 s each on 16 vCPUs (AMD EPYC, Intel Xeon)."]}